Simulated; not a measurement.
{"formula": "Ac2H2TeS", "space_group": "P-3m1", "property": "band gap", "method": {"name": "HSE06, without phonons or spin–orbit coupling, but for the values that name the coupling", "program": "dft", "known_error": "In our tests on 150 semiconductors to which it gave 1 to 4 eV, HSE06 missed the measured gap by 0.3 eV on average, and was up to about 1 eV too narrow in ionic ones."}, "notes": ["The change that spin–orbit coupling makes to the gap is from HSE06 made self-consistent with it.", "In our tests on 16 gaps under 4 eV, HSE06 with the coupling was 0.2 eV narrower than measured on average, and it can be 1 eV narrower in an ionic crystal."], "values": {"band_gap_eV": 2.8, "gap_type": "direct", "valence_top_at": "Γ", "conduction_bottom_at": "Γ", "least_direct_gap_eV": 2.8, "band_gap_with_spin_orbit_eV": 2.55, "least_direct_gap_with_spin_orbit_eV": 2.55}, "structure": {"cell": {"a": 4.331, "c": 8.443}, "sites": [["Ac", "2d", "1/3", "2/3", 0.2737], ["H", "2d", "1/3", "2/3", 0.726], ["Te", "1a", 0, 0, 0], ["S", "1b", 0, 0, 0.5]], "relaxed_in": "r²SCAN", "starting_structure": "a calculated one from the Alexandria database"}, "ground_state": {"method": "r²SCAN", "program": "dft", "energy_above_hull_meV_per_atom": 7, "band_gap_eV": 2.49, "band_gap_with_spin_orbit_eV": 2.27, "magnetic_order": "none"}, "run_times": {"this_property": ["HSE06 single point with band energies (6 atoms, 81 k-points, bands at 4 k-points): 43 s on 16 vCPUs (Intel Xeon).", "HSE06 single point (6 atoms, 36 k-points): 7 s on 16 vCPUs (Intel Xeon).", "HSE06+SOC single point (6 atoms, 36 k-points): 2.5 min on 16 vCPUs (Intel Xeon).", "Together these used 53 vCPU-minutes."]}}